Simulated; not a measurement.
{"formula": "BaPtAsO6", "space_group": "P312", "property": "band gap", "method": {"name": "HSE06, without phonons or spin–orbit coupling", "program": "dft", "known_error": "We have no test on such magnets, and in our tests on 44 magnetic insulators of 3d metals HSE06 missed the measured gap by 0.7 eV on average."}, "notes": ["The least direct gap is taken within one spin.", "HSE06's band edges were sought on its k-mesh, at points where the ground state's bands lie at or near their edges, and where its own levels pointed to a narrower gap. So a place that symmetry doesn't fix is usually taken from those bands, and is only rough.", "HSE06 with spin–orbit coupling isn't set up here for magnets.", "Spin–orbit coupling, which is left out, may change this gap.", "Coordinates of k are in the reciprocal axes of the conventional cell.", "The remaining notes are on the crystal's structure and ground state.", "Without a U, r²SCAN can turn an insulating oxide or halide with moments into a metal.", "r²SCAN can give a metal moments that are too large, or that the real one lacks, and can choose the wrong order."], "caution": "Some of these results are doubtful; see the notes after them.", "values": {"band_gap_eV": 0.94, "gap_type": "indirect, but nearly direct", "valence_top_at": "M", "conduction_bottom_at": "near k = (0.33, 0, 0)", "least_direct_gap_eV": 0.97, "least_direct_gap_at": "M", "band_gap_with_spin_orbit_eV": null, "sizes_of_the_largest_moments_within_atomic_spheres_μB": {"Pt": 0.33, "O": 0.2}}, "structure": {"cell": {"a": 5.089, "c": 5.825}, "sites": [["Ba", "1a", 0, 0, 0], ["Pt", "1d", "1/3", "2/3", 0.5], ["As", "1f", "2/3", "1/3", 0.5], ["O", "6l", 0.3887, 0.0195, 0.6814]], "relaxed_in": "r²SCAN", "starting_structure": "a calculated one from the Alexandria database"}, "ground_state": {"method": "r²SCAN", "program": "dft", "energy_above_hull_meV_per_atom": 75, "band_gap_eV": 0.0, "band_gap_with_spin_orbit_eV": 0.0, "magnetic_order": "ferromagnetic", "kind_of_order_is_decided_in_this_method": false}, "notes_on_the_results": {"notes": ["At their nearest, the two edges' k-points lie 0.24 Å⁻¹ apart.", "Both edges belong to the minority spin.", "HSE06 can hold up moments and open a false gap in a compound of a 4d or 5d metal that is really a metal, as many ruthenates and molybdates are.", "The structure was relaxed as a metal's, since r²SCAN leaves it no gap.", "The remaining notes are on the crystal's structure and ground state.", "The magnetic order is undecided, since the lowest states are too close to rank with confidence.", "A distortion to a lower symmetry strains the crystal by up to 1.5% and shifts atoms by up to 0.04 Å, which is averaged out in the structure that is given."]}, "run_times": {"this_property": ["HSE06 single point with band energies, 2 runs (9 atoms, 108 k-points, spin-polarised): 60 s (bands at 5 k-points) and 63 s (bands at 8 k-points) on 16 vCPUs (AMD EPYC).", "PBEsol+U single point, 6 runs (9 atoms, 3×3×3 k-mesh, spin-polarised): 11 to 14 s each on 4 vCPUs (AMD EPYC), summing to 75 s.", "PBEsol+U search for the lowest filling of the orbitals (9 atoms, 3×3×3 k-mesh, spin-polarised, light settings): 10 s on 4 vCPUs (AMD EPYC).", "HSE06 single point with band energies (9 atoms, 108 k-points, bands at 8 k-points, spin-polarised): 4.3 min on 16 vCPUs (AMD EPYC).", "Together these used 1.8 vCPU-hours."]}}